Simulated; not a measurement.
{"formula": "Ho3Mn3Ga2Si", "space_group": "P-62m", "property": "surface energy and work function", "of": {"face": "(1 0 -1 0)", "terminations": ["half a plane of Ho, with Ho at 1.04 Å, Ga at 1.52 Å and Mn at 2.14 Å beneath it as cut", "half a plane of Ho, with Ga at 0.49 Å and Mn at 1.14 Å beneath it as cut"]}, "method": {"name": "r²SCAN on a slab", "program": "our DFT code", "known_error": "In our r²SCAN tests on four faces of Fe and Ni, work functions were 0.25 to 1.0 eV too low, and Fe's mean surface energy matched measurement; other magnets' are untested."}, "notes": ["The slab was started in the crystal's magnetic order, and no other was tried at the face.", "The surface stress is rough: in our test on one face of a metal, it went from 0.8 to 1.9 N/m with the mesh and the thickness.", "The moments are sizes, for each element's outermost atoms, however deep those lie. Each is within a sphere whose radius is about 0.4 of its atom's shortest bond, so a change in that bond at the face changes the value by that alone.", "The cut leaves half of one plane on each side, and a face that ends in a whole plane can have very different values.", "The slab's two sides differ, so its energy and stress are their means, and any pair of numbers is in the order of the terminations.", "The slab is bare and stoichiometric. A learned potential (PET-OMat) chose its cut and starting positions, from which r²SCAN relaxed it, with its middle held. A reconstruction may have been missed, and no other thickness was tried.", "The remaining notes are on the crystal's structure and ground state.", "A real form can lie above another if it is made at high pressure or temperature. DFT can also misrank two forms, as r²SCAN puts rutile above anatase, and hcp Co above bcc.", "Ho is calculated as trivalent, with its 4f electrons held in the core, so their moment and levels are left out. Its PAW file is pslibrary's, regenerated with an added f projector that was set by agreement with VASP.", "r²SCAN can give a metal moments that are too large, or that the real one lacks, and can choose the wrong order.", "r²SCAN's large moments on Mn made several metals' volumes over 5% too large in our tests."], "caution": "The crystal's structure or ground state is in some doubt; see the notes after the results.", "structure": {"cell": {"a": 7.047, "c": 4.115}, "sites": [["Ho", "3f", 0.4166, 0, 0], ["Mn", "3g", 0.7693, 0, 0.5], ["Ga", "2d", "1/3", "2/3", 0.5], ["Si", "1a", 0, 0, 0]], "relaxed_in": "r²SCAN", "starting_structure": "a calculated one from the Materials Project", "slab": {"atoms": 36, "thickness_A": 12.2, "surface_cell": {"a": 4.12, "b": 14.14, "gamma": 90.0}}}, "values": {"mean_surface_energy_J_per_m2": 1.67, "work_function_eV": [2.89, 3.57], "mean_tensile_surface_stress_averaged_over_directions_N_per_m": 1.2, "outer_atoms_move_out_from_slab_middle_A": [{"Ho": -0.25}, {"Ho": -0.07}], "moment_within_spheres_of_topmost_atoms_μB": [{"Mn": {"least": 3.71, "greatest": 4.04}}, {"Mn": 4.02}], "their_moment_within_spheres_in_the_crystal_μB": [{"Mn": 3.8}, {"Mn": 3.85}]}, "ground_state": {"method": "r²SCAN", "program": "our DFT code", "energy_above_hull_meV_per_atom": 26, "magnetic_order_without_4f_moments": "antiferromagnetic"}, "notes_on_the_results": {"notes": ["The cut breaks 17.2 Ho–Mn (3.21 to 3.30 Å), 13.7 Ho–Ga (2.94 to 2.96 Å), 10.3 Ho–Ho (3.61 to 3.71 Å), 6.9 Mn–Ga (2.75 to 2.78 Å) and 1.7 Ho–Si (2.96 Å) bonds per nm², for the two new faces together.", "Another cut of this face gives 1.63 J/m², as the mean of its two sides.", "The remaining notes are on the crystal's structure and ground state.", "The crystal lies 26 meV per atom above another structure of this formula, one from the Materials Project in space group P-6.", "A non-collinear magnetic order, of which none was calculated, is likely to be lower.", "In its magnetic order, a distortion strains the crystal by up to 0.6% and shifts atoms by up to 0.03 Å, which is averaged out in the structure that is given."]}, "run_times": {"this_property": ["The learned potential PET-OMat, first guess at the structure, which DFT may not use (18 atoms): 17 s on 4 vCPUs (AMD EPYC).", "The learned potential PET-OMat, screening and relaxations of candidate slabs, 4 runs: from 28 s (at most 96 atoms, 1 face) to 4.0 min (at most 116 atoms, 2 faces) on 16 vCPUs (AMD EPYC), summing to 8.5 min.", "Our DFT code, r²SCAN relaxation in a fixed cell, 4 runs (spin-polarised, cell with vacuum): from 94 s (18 atoms, 54 k-points, 6 steps) to 8.1 min (54 atoms, 18 k-points, 6 steps) on 16 vCPUs, summing to 16 min.", "Our DFT code, r²SCAN single point, 8 runs (spin-polarised): from 1.9 min (18 atoms, 640 k-points) to 9.6 min (36 atoms, 56 k-points, cell with vacuum) on 16 vCPUs, summing to 39 min.", "Together these used 17 vCPU-hours.", "These runs were for 4 cuts of its faces together."]}}